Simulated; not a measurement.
{"formula": "TiAl", "space_group": "P4/mmm", "property": "relaxed structure and ground state", "method": {"name": "LDA", "program": "dft", "in_general": "The crystal is relaxed with density functional theory in a plane-wave PAW code, using LDA, the local density approximation, with spin. DFT starts from a learned potential's guess (PET-MAD or PET-OMat) where that lies near the starting structure, and from the starting structure too where the guess goes far. A few collinear magnetic orders are tried wherever a moment survives, and the relaxation keeps the starting symmetry unless such an order lowers it. All this is at 0 K, for perfectly ordered crystals, without zero-point energy, spin–orbit coupling, a Hubbard U or long-range dispersion forces.", "caveats": ["Its PAW files were made for PBE, and in tests two programs' LDA formation energies typically differed by 0.01 eV per atom, and by 0.02 in oxides."]}, "structure": {"cell": {"a": 2.766, "c": 4.001}, "sites": [["Ti", "1a", 0, 0, 0], ["Al", "1d", 0.5, 0.5, 0.5]], "relaxed_in": "LDA", "starting_structure": "a calculated one from the Materials Project", "before_relaxation": {"space_group": "P4/mmm", "cell": {"a": 2.811, "c": 4.066}, "sites": [["Ti", "1a", 0, 0, 0], ["Al", "1d", 0.5, 0.5, 0.5]]}}, "values": {"volume_Å3_per_atom": 15.3, "density_g_per_cm3": 4.06, "formation_energy_eV_per_atom": -0.412, "band_gap_eV": 0.0, "magnetic_order": "none"}, "notes_on_the_results": {"notes": ["Relaxed TiAl: space group P4/mmm, 2 atoms in the primitive cell, 15.30 Å³ per atom, 4.06 g/cm³", "Neighbours: Ti has 4 Ti at 2.77 Å and 8 Al at 2.80 Å [cuboctahedron]. Al has 4 Al at 2.77 Å and 8 Ti at 2.80 Å [cuboctahedron].", "Formation energy: −0.412 eV per atom, from ω-Ti (space group P6/mmm; LDA puts this form 24 meV per atom lower than hcp Ti) and fcc Al (space group Fm-3m).", "Magnetism: no moments. No lower state came from starting with parallel or opposed spins.", "Band gap (LDA): none, so it is a metal. The density of states at the Fermi level, averaged over about 0.1 eV, is 0.90 per eV per atom."]}, "run_times": {"this_calculation": ["LDA single point, 10 runs: from 1 s (2 atoms, 1,694 k-points, light settings) to 10 s (2 atoms, 1,694 k-points, spin-polarised, light settings) on 4 vCPUs, summing to 47 s.", "LDA relaxation, 2 runs (2 atoms): 10 s (6,936 k-points, 4 steps) and 13 s (2,916 k-points, 5 steps) on 4 vCPUs.", "LDA single point with band energies (2 atoms, 1,372 k-points, bands at 558 k-points): 2 s on 4 vCPUs (AMD EPYC).", "Together these used 4.8 vCPU-minutes."]}}